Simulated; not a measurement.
{"formula": "Cs2NaMn(CN)6", "space_group": "P2_1/c", "property": "lattice thermal conductivity", "of": {"temperature_K": 600}, "method": {"name": "the phonons' Boltzmann equation with three-phonon, four-phonon and isotope scattering but none by spins, and wave-like tunnelling between branches, on forces from r²SCAN", "program": "The DFT code, phono3py 4.13 and FourPhonon 1.3, with our own scripts for the force constants", "known_error": "In our tests near 300 K, some in PBEsol, crystals that were too anharmonic for this method or had imaginary modes came out at 0.3 to 4 times the measured value."}, "notes": ["The crystal is taken as perfectly ordered, and any mixing of its elements on one kind of site, as in a solid solution, would usually lower the conductivity, and greatly if their masses differ widely.", "The forces are those of the ferromagnetic state that was calculated, at 0 K. Heat that the spins carry is left out, and so is their scattering of phonons. That scattering would lower the lattice's part, above all where the spins are disordered. In our test at 300 K, MnF₂, MnO and MnTe, and NiO and Fe₂O₃ with a U, came out at 0.7 to 1.4 times their measured conductivities, but Cr₂O₃ at 3.4 times.", "Wavevectors q are in the reciprocal axes of the conventional cell.", "The remaining notes are on the crystal's structure and ground state.", "r²SCAN can choose the wrong magnetic order, or give one to a crystal that really has none."], "caution": "Some of these results are doubtful; see the notes after them.", "values": {"conductivity_W_per_m_K": null}, "structure": {"cell": {"a": 7.459, "b": 7.89, "c": 13.202, "beta": 124.44}, "sites": [["Cs", "4e", 0.2357, 0.0612, 0.7513], ["Na", "2a", 0, 0, 0], ["Mn", "2d", 0.5, 0, 0.5], ["C", "4e", 0.263, 0.1432, 0.4769], ["C", "4e", 0.3326, 0.7086, 0.9735], ["C", "4e", 0.372, 0.0112, 0.3234], ["N", "4e", 0.1231, 0.2288, 0.4623], ["N", "4e", 0.2337, 0.6681, 0.457], ["N", "4e", 0.2959, 0.0204, 0.2184]], "relaxed_in": "r²SCAN", "starting_structure": "a calculated one from the Materials Project"}, "ground_state": {"method": "r²SCAN", "program": "dft", "energy_above_hull_meV_per_atom": 138, "magnetic_order": "ferromagnetic", "kind_of_order_is_decided_in_this_method": false}, "notes_on_the_results": {"notes": ["The conductivity isn't settled, since at 600 K the calculated widths of its phonons are on average 84.2% of their frequencies, counting none as over 100%, and we trust this perturbation theory only up to 8%. Without four-phonon scattering, whose calculated rates are unsure once they are so high, the mean width would be 15.0%. The fitted force constants give no imaginary phonon.", "The solution itself came to 1.78 W/(m K), as a mean over directions. That and the figures below may be far off, and count as no values. In our tests, crystals that were too anharmonic mostly came out at 0.4 to 0.9 times their measured conductivities, but CuI at 4 times. The force constants were fitted to the forces in 70 randomly displaced supercells, with Born charges found by perturbation theory with PBEsol+U, on the crystal as relaxed in that, with a U of 3.9 eV on Mn.", "By direction, the solution came to 1.76 W/(m K) along a, 1.83 along b and 1.74 along c.", "The heat capacity is 1.79 MJ/(m³ K). In displacements as large as classical thermal motion's, the cubic forces are 26% of the harmonic ones. The strongest bonds set that figure, which says little of a loosely held atom. Over all the modes, most of which carry little heat, the phonons' widths are on average 84.2% of their frequencies, and would be 15.0% without four-phonon scattering. Four-phonon collisions make 73% of the scattering of those that carry the heat.", "Half of the heat is carried by phonons below 23 cm⁻¹, and nine tenths below 182, in a spectrum that reaches 2171 and whose widest gap runs from 500 to 2151. Half is carried by free paths of over 0.43 nm, in modes that hold 0.74% of the heat capacity. Half is carried by phonons that are faster than 1.5 km/s, and half by those that live longer than 0.30 ps. These medians follow whichever modes still carry the heat, so more scattering can raise them.", "By frequency, in steps of 25 cm⁻¹ from zero, the shares of the heat are 54, 21, 6, 5, 2, 2, 1, 4 and 5%, with 1% above 225. By branch, counted from the lowest at each wavevector, the first 6 carry 20, 26, 18, 2, 3 and 1%, and the other 90 together 30%.", "These are the 8 modes with the largest shares of the heat on this mesh of 147 wavevectors, each with its number of equivalent wavevectors, its frequency, speed and lifetime, and their joint share: branch 3 at q = (1/7, 0, 1/21), ×2, 23 cm⁻¹, 2.7 km/s, 0.84 ps, 5.3%; branch 2 at q = (0, 1/7, 0), ×2, 15 cm⁻¹, 2.1 km/s, 2.1 ps, 4.9%; branch 3 at q = (0, 1/7, 0), ×2, 17 cm⁻¹, 2.7 km/s, 0.96 ps, 3.8%; branch 2 at q = (1/7, 0, −2/7), ×2, 13 cm⁻¹, 1.7 km/s, 1.6 ps, 3.7%; branch 3 at q = (1/7, 0, −2/7), ×2, 23 cm⁻¹, 2.8 km/s, 0.58 ps, 3.3%; branch 1 at q = (0, 1/7, 1/3), ×4, 15 cm⁻¹, 1.9 km/s, 0.61 ps, 2.9%; branch 2 at q = (1/7, 0, 1/21), ×2, 20 cm⁻¹, 1.8 km/s, 0.99 ps, 2.7%; branch 2 at q = (0, 0, 1/3), ×2, 18 cm⁻¹, 1.7 km/s, 1.1 ps, 2.5%. The modes nearest Γ also stand for the longer waves that the mesh misses, so their shares, and those of the lowest frequencies, depend on the mesh. The four-phonon rates are sampled at random, so the lifetime and share of a mode that is scattered mostly that way can be far off.", "It would be 4% higher without four-phonon scattering, the same with one isotope of each element, and the same by relaxation times, which treat every collision as resisting the flow. Tunnelling between modes gives 99% of it, or 1.8 W/(m K), which is left out of the shares of the heat above. In grains of 100 nm, whose walls scatter every phonon, it is 1.78 W/(m K), or 100% as much. That includes 1.8 W/(m K) of tunnelling, which was calculated again with the walls' scattering added to the modes' widths. Of the heat in those grains, tunnelling aside, half is carried below 24 cm⁻¹ and nine tenths below 183, and the lowest three branches carry 64%. With tunnelling, the conductivity within such a grain is 1.76 W/(m K) along a, 1.83 along b and 1.74 along c. Tunnelling isn't calculated again for the mean values without four-phonon scattering and with one isotope of each element, but is held at 1.8 W/(m K).", "By the fitted force constants, the lowest optical mode at Γ is 34 cm⁻¹, with 84% of its kinetic energy on Cs; and the lowest mode of the waves that double the cell, at q = (0, 0, 1/2), is 17 cm⁻¹, moving the atoms mostly along a, with 60% of its kinetic energy on Cs, 14% on N, 12% on C and 10% on Mn. Under 40 cm⁻¹ the fit can be off by tens of cm⁻¹, and can hide a weak instability. A mode can be low because its atoms are heavy, so these shares needn't show which atom is held most loosely.", "At 600 K its phonons are strongly damped. Heat then also shifts their frequencies, which is left out, and can change the value by a third or more. The widths and the four-phonon share may be too high, and the conductivity too low, since the crystal has stiff bonds, with phonons up to 2171 cm⁻¹, and where such bonds swing, as in a molecular ion, this method can overstate four-phonon scattering.", "A separate calculation of its harmonic spectrum, by frozen waves, found no imaginary mode at its own wavevectors.", "The remaining notes are on the crystal's structure and ground state.", "The magnetic order is undecided, since the lowest states are too close to rank with confidence. The spins lie 7.5 Å or more apart and hardly couple, so they would be paramagnetic at all but the lowest temperatures.", "The gap depends on the order: in r²SCAN and on the same k-points, another state, with opposed spins and no net moment, has a gap that is 0.06 eV wider.", "Without a U, the gap in r²SCAN of a compound with moments on an open d shell can be several times too narrow."]}, "run_times": {"this_property": ["Drawing of randomly displaced supercells: 3 s on 4 vCPUs (AMD EPYC).", "r²SCAN single point, 74 runs (spin-polarised): from 62 s (96 atoms, 4 k-points) to 10 min (160 atoms, 2×2×2 k-mesh) on 16 vCPUs, summing to 5.0 h.", "PBEsol+U single point, 2 runs (32 atoms, 18 k-points, spin-polarised): 26 to 45 s each on 4 vCPUs.", "PBEsol+U single point (32 atoms, 72 k-points, spin-polarised): 54 s on 16 vCPUs (Intel Xeon).", "PBEsol+U search for the lowest filling of the orbitals (32 atoms, 4 k-points, spin-polarised, light settings): 5.8 min on 4 vCPUs (Intel Xeon).", "PBEsol+U relaxation (32 atoms, 18 k-points, spin-polarised, 6 steps): 61 s on 16 vCPUs (Intel Xeon).", "PBEsol+U single point with band energies, 2 runs (32 atoms, 72 k-points, spin-polarised): 28 s (bands at 5 k-points) and 91 s (bands at 69 k-points) on 16 vCPUs (Intel Xeon).", "PBEsol+U DFPT permittivity and Born charges with their ground state (32 atoms, 24 k-points, further k-points of its own for the field's response, spin-polarised): 6.7 min on 16 vCPUs (Intel Xeon).", "phono3py and FourPhonon, phonon Boltzmann transport with three-phonon scattering and randomly sampled four-phonon processes, after a fit of force constants to given forces (32 atoms, 147 three-phonon q-points): 8.4 min on 16 vCPUs (AMD EPYC).", "Together these used 86 vCPU-hours."]}}